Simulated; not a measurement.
{"formula": "Ir4Zn2GaGe", "space_group": "P4/mmm", "property": "electric field gradients and quadrupole couplings", "method": {"name": "r²SCAN", "program": "dft", "known_error": "These runs use's own PAW data, which differ from the ground state's."}, "notes": ["The gradients are for atoms at rest. Vzz is the tensor's principal value of largest size. A coupling is the size of eQVzz/h, for the isotope's tabulated quadrupole moment Q (Stone, IAEA, INDC(NDS)-0833, 2021). A site's number counts its element's sites in the structure's order.", "Spin–orbit coupling is left out, which can move the gradients at and beside Ir. In our tests it moved some heavy elements' by next to nothing, and Bi's in Bi₂Se₃ by over half."], "caution": "Some of these results are doubtful; see the notes after them.", "structure": {"cell": {"a": 4.256, "c": 6.027}, "sites": [["Ir", "4i", 0, 0.5, 0.2471], ["Zn", "1a", 0, 0, 0], ["Zn", "1d", 0.5, 0.5, 0.5], ["Ga", "1b", 0, 0, 0.5], ["Ge", "1c", 0.5, 0.5, 0]], "relaxed_in": "r²SCAN", "starting_structure": "a calculated one from the Open Quantum Materials Database"}, "values": {"sites": {"Ir": {"Vzz_1e21_V_per_m2": -2.63, "asymmetry": 0.79, "Vzz_axis": "at right angles to c", "isotope": "191Ir", "quadrupole_coupling_size_MHz": 51.9, "highest_NQR_line_MHz": 28.5}, "Zn1": {"Vzz_1e21_V_per_m2": -1.16, "asymmetry": 0.0, "isotope": "67Zn", "quadrupole_coupling_size_MHz": 3.42, "highest_NQR_line_MHz": 1.03}, "Zn2": {"Vzz_1e21_V_per_m2": 1.2, "asymmetry": 0.0, "isotope": "67Zn", "quadrupole_coupling_size_MHz": 3.53, "highest_NQR_line_MHz": 1.06}, "Ga": {"Vzz_1e21_V_per_m2": -0.21, "asymmetry": 0.0, "isotope": "69Ga", "quadrupole_coupling_size_MHz": 0.86, "highest_NQR_line_MHz": 0.43}, "Ge": {"Vzz_1e21_V_per_m2": 0.27, "asymmetry": 0.0, "isotope": "73Ge", "quadrupole_coupling_size_MHz": 1.27, "highest_NQR_line_MHz": 0.211}}}, "ground_state": {"method": "r²SCAN", "program": "dft", "energy_above_hull_meV_per_atom": 19, "magnetic_order": "none"}, "notes_on_the_results": {"notes": ["At Ir, a coarser mesh of k-points changes the gradient by 6%.", "By Löwdin's projections in the DFT code, Ir's d orbitals hold 8.29 electrons, and dxy + dx²−y² − (dxz + dyz)/2 − dz² is −0.03, with z along the axis of Vzz. These counts move charge from anions to cations, so they compare only between sites with like neighbours, and to about 0.03 electron. A positive imbalance makes Vzz more positive, but uneven p orbitals, which aren't counted, often outweigh it.", "The gradient at Ir is less sure than the known error says.", "At Zn1, Zn2, Ga and Ge, a coarser mesh of k-points may change the gradient by up to a quarter, or by 0.04 × 10²¹ V/m² where it is small."]}, "run_times": {"this_property": ["r²SCAN single point with electric field gradients (8 atoms, 3,528 k-points): 1.7 min on 4 vCPUs (Intel Xeon).", "r²SCAN single point with electric field gradients on a coarser k-mesh as a check (8 atoms, 1,694 k-points): 24 s on 4 vCPUs (Intel Xeon).", "r²SCAN single point (8 atoms, 768 k-points): 22 s on 4 vCPUs (AMD EPYC).", "Together these used 9.9 vCPU-minutes."]}}